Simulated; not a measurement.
{"material": "amorphous Al₇₆Hf₁₃Zr₁₁ oxynitride with 37% N", "family": "amorphous high-κ oxides", "design": {"base": "Al", "second": "Hf", "second_percent": 13, "third": "Zr", "third_percent": 11, "fourth": null, "fourth_percent": 0, "nitrogen": 37}, "nominal_atomic_percent": {"Al": 32.11, "Hf": 5.49, "N": 21.37, "O": 36.39, "Zr": 4.65}, "method": "The learned potential PET-MAD-S 1.6 cooled 6 melts of about 102 atoms (starting temperature 3400 to 3800 K) at 76 to 83 K/ps, with its pressure corrected to DFT's, to 45% of their starting temperature, and then to 300 K in a few ps. r²SCAN+rVV10 then relaxed each glass's atoms and volume at 0 K. Springs kept the hot anions from pairing. So fast a quench leaves more disorder than a real glass has, and the composition may really crystallise or unmix. VASP then calculated the cells in r²SCAN+rVV10 at one k-point, without spin. A cell counts as relaxed if no force is over 0.15 eV/Å. A learned potential proposes how the ions follow a strain or a field, and directions in which it slides are pinned. That can leave one cell's modulus a fifth too high. The moduli are Voigt's averages, an upper bound. Neighbours are counted within 1.32 times the cation's usual distance to its three nearest anions, and their means are over the cations. The mean bond length averages each kind of bond's median. The formation energy is from the elements' crystals and molecules, whose runs had their own cutoff and k-meshes, with no correction. The electrons' responses are plain r²SCAN's. The spectrum is of independent electrons on a finer mesh, with the empty bands raised by HSE06's shift. Tauc's line is fitted where α is 30,000 to 200,000 per cm, and no gap is given where it ends well below the cells' lowest transitions. The index is at 633 nm, from ε∞ in a finite field, with that spectrum's dispersion.", "check_against_measurements": {"summary": "Against measurements on dense films and bulk glasses of oxides and oxynitrides, this method's mean error, and its root-mean-square error in a change, were: density 1% low and 5% (45 cases); Young's modulus 18% low and 21% (29 cases); index 1% high and 3% (34 cases); dielectric constant κ 3% low and 37% (76 cases); Tauc gap 13% low and 23% (31 cases, and 1 with no value). Over amorphous materials of all sorts, they were 1% high and 2% for 50 bond lengths, and 1% high and 13% for 53 coordination numbers. No formation energy or thermal conductivity was compared.", "properties": {"density": {"bar": "met", "least_change_taken_as_resolved": "12%"}, "Young's modulus": {"bar": "missed, with an error in a change of 21% (23% among films), against a bar of 11% and 64% for predicting no change", "least_change_taken_as_resolved": "26%"}, "refractive index": {"bar": "missed, with an error in a change of 4.1% among films, against a bar of 3.5% and 19% for predicting no change", "least_change_taken_as_resolved": "7%"}, "dielectric constant κ": {"bar": "missed, with an error in a change of 37% (45% among films), against a bar of 15% and 90% for predicting no change", "least_change_taken_as_resolved": "57%"}, "Tauc gap": {"bar": "missed, with an error in a change of 23%, against a bar of 9% and 39% for predicting no change", "least_change_taken_as_resolved": "26%"}, "mean bond length": {"bar": "missed, with an error in a change of 2.7% among films, against a bar of 2% and 22% for predicting no change", "least_change_taken_as_resolved": "4%"}, "mean coordination number": {"bar": "missed, with an error in a change of 13% (15% among films), against a bar of 10% and 69% for predicting no change", "least_change_taken_as_resolved": "17%"}}}, "density_g_per_cm3": {"mean": 4.48, "standard_error": 0.038, "cells": 6}, "youngs_modulus_gpa": {"mean": 173.14, "standard_error": 6.295, "cells": 6}, "refractive_index": {"mean": 2.004, "standard_error": 0.012, "cells": 4}, "static_dielectric_constant": {"mean": 12.161, "standard_error": 0.346, "cells": 4}, "tauc_gap_ev": {"mean": 3.912, "standard_error": 0.03, "cells": 4}, "mean_coordination": {"mean": 4.641, "standard_error": 0.039, "cells": 6}, "mean_bond_length_angstrom": {"mean": 1.931, "standard_error": 0.004, "cells": 6}, "formation_energy_ev_per_atom": {"mean": -2.562, "standard_error": 0.006, "cells": 6}, "reuss_lower_bound_on_youngs_modulus_gpa": 167.191, "neighbours": {"Al": {"N": {"number": 1.741, "median_distance_angstrom": 1.884}, "O": {"number": 2.538, "median_distance_angstrom": 1.803}}, "Hf": {"N": {"number": 2.559, "median_distance_angstrom": 2.18}, "O": {"number": 3.294, "median_distance_angstrom": 2.103}}, "N": {"Al": {"number": 2.618, "median_distance_angstrom": 1.884}, "Hf": {"number": 0.664, "median_distance_angstrom": 2.18}, "Zr": {"number": 0.626, "median_distance_angstrom": 2.175}}, "O": {"Al": {"number": 2.242, "median_distance_angstrom": 1.803}, "Hf": {"number": 0.502, "median_distance_angstrom": 2.103}, "Zr": {"number": 0.35, "median_distance_angstrom": 2.174}}, "Zr": {"N": {"number": 2.929, "median_distance_angstrom": 2.175}, "O": {"number": 2.786, "median_distance_angstrom": 2.174}}}, "spectrum": {"note": "Near and below the gap it includes the defect states that so fast a quench leaves.", "photon_energy_ev": [2.9, 3.4, 3.9, 4.4, 4.9, 5.4, 5.9, 6.4, 6.9], "epsilon_2": [0.0, 0.0, 0.01, 0.173, 0.671, 1.134, 1.913, 2.516, 2.988]}, "notes_on_the_results": {"remarks": ["HSE06's highest filled and lowest empty levels at Γ, which may be a defect's, lie 3.94, 4.03, 3.59, 4.09 eV apart in the cells. It puts the six levels on each side of the gap 0.93 eV further apart, on average, than r²SCAN does.", "Tauc's line is fitted to the cells' mean r²SCAN spectrum of independent electrons, raised by that much, where α is 30,000 to 200,000 cm⁻¹. α first reaches 10,000 cm⁻¹ at 4.25 eV and 100,000 cm⁻¹ at 5.20 eV.", "The cells' own indices are 2.032, 1.999, 1.975, 2.009, and those cells' mean density is 4.496 g/cm³."]}, "run_times": ["melt and quench on the learned potential PET-MAD-S 1.6 (with VASP's single points, to correct its pressure), 6 runs (97 to 104 atoms): 2,750 to 5,029 s each on 4 vCPUs (AMD EPYC, Intel Xeon).", "r²SCAN+rVV10 relaxation in VASP, 6 runs (97 to 104 atoms): 207 to 479 s each on 16 vCPUs (AMD EPYC, Intel Xeon).", "r²SCAN response to a field in VASP, 4 runs (97 to 104 atoms): 1,164 to 2,483 s each on 16 vCPUs (AMD EPYC).", "r²SCAN+rVV10 force constants in VASP, 4 runs (97 to 104 atoms): 406 to 432 s each on 16 vCPUs (AMD EPYC, Intel Xeon).", "r²SCAN+rVV10 elastic constants in VASP, 6 runs (97 to 104 atoms): 642 to 1,101 s each on 16 vCPUs (AMD EPYC, Intel Xeon).", "HSE06 levels in VASP, 4 runs (97 to 104 atoms): 131 to 181 s each on 16 vCPUs (AMD EPYC, Intel Xeon).", "r²SCAN optical spectrum in VASP, 4 runs (97 to 104 atoms): 342 to 580 s each on 16 vCPUs (AMD EPYC, Intel Xeon)."]}